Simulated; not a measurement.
{"formula": "PuPtHg", "space_group": "Cmcm", "property": "Bader charges", "method": {"name": "r²SCAN, with Bader's analysis of the density", "program": "our DFT code", "known_error": "In our tests on over 100 crystals, our DFT code's and VASP's mean charges of an element differed by 0.01 e in the median, and by about 0.3 e at most, in perchlorates, where our DFT code's match a calculation with all the electrons."}, "notes": ["A Bader charge is not an oxidation state: in a salt it's usually smaller, and in an alloy it also counts how the atoms share the space.", "Our own script averages the atoms' charges, and gives any maximum of the density on a bond between two like atoms of a non-metal or metalloid to those atoms.", "Electrons between the atoms, as in an electride, count as an atom's unless the density has a maximum there.", "The values leave out spin–orbit coupling.", "The remaining notes are on the crystal's structure and ground state.", "A partly filled 5f shell has several states in r²SCAN, and a calculation can end in one that is up to 0.1 eV per atom above the lowest, with another gap and another ranking of the magnetic orders. In our tests, r²SCAN's volumes for metals with moments on plutonium ran from 6% too small to 10% too large.", "The ground state's moments on plutonium are the spins alone, without the orbital moments that spin–orbit coupling brings. The real moments on plutonium, and their order, may be quite different, and in many such metals they vanish.", "DFT can miss strong correlation in the 5f bands of plutonium, so the real states at the Fermi level may be quite different.", "r²SCAN can give a metal moments that are too large, or that the real one lacks, and can choose the wrong order."], "structure": {"cell": {"a": 3.824, "b": 17.569, "c": 4.121}, "sites": [["Pu", "4c", 0, 0.0994, 0.25], ["Pt", "4c", 0, 0.4465, 0.25], ["Hg", "4c", 0, 0.288, 0.25]], "relaxed_in": "r²SCAN", "starting_structure": "a calculated one from the Alexandria database"}, "values": {"mean_charges_e": {"Pu": 1.48, "Pt": -1.12, "Hg": -0.35}, "mean_basin_volumes_Å3": {"Pu": 20.8, "Pt": 23.0, "Hg": 25.5}}, "ground_state": {"method": "r²SCAN", "program": "our DFT code", "energy_above_hull_meV_per_atom": 0, "magnetic_order": "antiferromagnetic"}, "run_times": {"this_property": ["Our DFT code, r²SCAN single point with Bader charges (12 atoms, 400 k-points, spin-polarised): 2.8 min on 16 vCPUs (AMD EPYC)."]}}